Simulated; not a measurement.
{"formula": "Na2Fe(SO4)2·4H2O", "space_group": "P2_1/c", "property": "orbital make-up of the electronic states", "method": {"name": "r²SCAN+U (U = 2.5 eV on Fe), with Löwdin's projections of the states", "program": "our DFT code", "known_error": "In our tests on eleven compounds of Cr to Ni, VASP's U, which acts on other orbitals than our DFT code's, gave the d states 1 to 9 points more of the valence edge, in one made the lowest empty state another band's, and moved the d states' centre up by up to 0.4 eV and the anion's p down by up to 0.6 in the five where those were compared, while another choice of orbitals often changes a share by 10 to 60% of itself."}, "notes": ["Our DFT code projects the states on free atoms' orbitals, made orthogonal by Löwdin's method, and our own script averages over energy, so counts and shares are approximate.", "A shell's centre is the mean energy of the middle 80% of its filled states, over all its element's atoms, and its marks are the means around their 10% and 90% points. Its count includes its share of the bonds, so a formally empty shell has one too.", "What a shell has below the lowest energy that is counted, as in the 2s bands of N, O and F, is left out, so its count can be short.", "Energies are from the valence-band top, and states are counted down to −12 eV. A shell may have gaps between its marks, so its centre is a mean and needn't be a level. Weight in a distant band can pull a mark far out, and the centre too.", "The U lowers the filled states of the shell that it acts on and raises the empty ones, so these figures depend on its size.", "The shares of the highest filled and the lowest empty state are means over any states that are degenerate with them. Those within 0.3 eV can differ, since a flatter band nearby can outweigh that state.", "The rest of the states lies in shells that aren't named, such as most elements' outer s, or in no orbital, as between the atoms. Most metals' empty p shells aren't projected on, so their neighbours' counts and shares take in part of that weight.", "The remaining notes are on the crystal's structure and ground state.", "In our tests on oxides, the gap in r²SCAN with a U missed measured ones by 0.5 eV on average, and was about as often too wide as too narrow.", "r²SCAN+U can choose the wrong magnetic order, or give one to a crystal that really has none."], "caution": "The crystal's structure or ground state is in some doubt; see the notes after the results.", "values": {"filled_shells": {"Fe 3d": {"electrons_per_atom": 6.2, "centre_eV": -3.04, "lower_mark_eV": -6.0, "upper_mark_eV": -0.2}, "H 1s": {"electrons_per_atom": 0.4, "centre_eV": -8.68, "lower_mark_eV": -9.9, "upper_mark_eV": -5.9}, "S 3p": {"electrons_per_atom": 1.2, "centre_eV": -7.6, "lower_mark_eV": -8.4, "upper_mark_eV": -5.5}, "O 2p": {"electrons_per_atom": 5.0, "centre_eV": -4.82, "lower_mark_eV": -8.7, "upper_mark_eV": -2.1}}, "shares_within_0.3_eV_of_the_valence_band_top_percent": {"Fe 3d": 96, "O 2p": 2, "H 1s": 1, "the rest": 1}, "shares_within_0.3_eV_of_the_conduction_band_bottom_percent": {"Fe 3d": 94, "O 2p": 2, "the rest": 2}, "shares_of_the_highest_filled_state_percent": {"Fe 3d": 96, "O 2p": 2, "the rest": 1}, "shares_of_the_lowest_empty_state_percent": {"Fe 3d": 95, "O 2p": 2, "S 3p": 1, "the rest": 2}, "other_spins_edge_below_the_valence_band_top_eV": 1.24, "other_spins_edge_above_the_conduction_band_bottom_eV": 0.28, "top_and_bottom_have_opposite_spins": false}, "structure": {"cell": {"a": 5.493, "b": 8.238, "c": 11.145, "beta": 99.56}, "sites": [["Na", "4e", 0.1202, 0.0722, 0.3642], ["Fe", "2a", 0, 0, 0], ["H", "4e", 0.2239, 0.6372, 0.339], ["H", "4e", 0.233, 0.0524, 0.8133], ["H", "4e", 0.2456, 0.7209, 0.0156], ["H", "4e", 0.3302, 0.7034, 0.6414], ["S", "4e", 0.376, 0.2138, 0.6345], ["O", "4e", 0.1256, 0.5371, 0.331], ["O", "4e", 0.1833, 0.7189, 0.5798], ["O", "4e", 0.2102, 0.0861, 0.5777], ["O", "4e", 0.3211, 0.1291, 0.0703], ["O", "4e", 0.3532, 0.2319, 0.7654], ["O", "4e", 0.3615, 0.6725, 0.8713]], "relaxed_in": "r²SCAN+U (U = 2.5 eV on Fe)", "starting_structure": "a measured one from the Crystallography Open Database"}, "ground_state": {"method": "r²SCAN+U", "program": "our DFT code", "energy_above_hull_meV_per_atom": 0, "magnetic_order": "ferromagnetic", "kind_of_order_is_decided_in_this_method": false}, "notes_on_the_results": {"notes": ["The remaining notes are on the crystal's structure and ground state.", "The magnetic order is undecided, since the lowest states are too close to rank with confidence.", "The electrons with a U may settle in several states, and this is the lowest that a search found in this cell."]}, "run_times": {"this_property": ["Our DFT code, r²SCAN+U single point with density of states (50 atoms, 45 k-points, 350-point k-mesh for the density of states, spin-polarised): 2.6 min on 16 vCPUs (AMD EPYC)."]}}